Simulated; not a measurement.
{"formula": "Pd2Cu3Au3", "space_group": "Immm", "property": "optical response and colour of a metal", "method": {"name": "r²SCAN", "program": "dft", "known_error": "In our tests on 21 metals, its reflectance near 633 nm missed the measured one by 4 percentage points in the median, but by 19 to 28 in copper, TiN and AuAl₂, and in an earlier test by 38 in VN."}, "notes": ["The spectrum is that of independent particles, without local fields or spin–orbit coupling. The free electrons' damping isn't calculated, but taken as 0.1 eV. The transitions between bands are smeared by 0.1 eV, and their lifetimes, which would smooth peaks and dips, are left out.", "A reflectance is a flat surface's at normal incidence, and the colour is that of its mirror reflection in daylight. They and ε are means over polarisations. The film is free-standing and has that mean ε, and the sunlight is AM1.5G. The sphere is far smaller than the wavelength, and a value for a range is a mean over photon energy.", "r²SCAN puts the filled d bands of Cu and Au too high, so any transitions from them begin too low, in a true metal by some tenths of an eV.", "The lowest plasmon is taken as the first energy at which ε₁ rises through zero with an ε₂ under 2, or under 5 if that zero is sharp."], "structure": {"cell": {"a": 3.741, "b": 3.985, "c": 15.75}, "sites": [["Pd", "4i", 0, 0, 0.2526], ["Cu", "2a", 0, 0, 0], ["Cu", "4j", 0.5, 0, 0.3726], ["Au", "2c", 0.5, 0.5, 0], ["Au", "4j", 0.5, 0, 0.1232]], "relaxed_in": "r²SCAN", "starting_structure": "a calculated one from the Alexandria database"}, "values": {"unscreened_plasma_energy_of_free_electrons_eV": 6.49, "least_unscreened_plasma_energy_over_polarisations_eV": 6.16, "polarisation_of_plasmon_and_onset": "none, as they are those of the mean ε", "lowest_plasmon_eV": null, "interband_onset_eV": null, "reflectance_percent": {"450 nm": 54, "550 nm": 62, "633 nm": 67, "650 nm": 67}, "permittivity_at_633_nm": {"ε1": -11, "ε2": 14}, "interband_ε2": {"0.5 eV": 55, "0.75 eV": 25, "1 eV": 21, "1.25 eV": 21, "1.5 eV": 18, "2 eV": 14, "3 eV": 9.2, "5 eV": 4.7}, "plasmonic_quality_−ε1/ε2_at_633_nm": 0.74, "colour_CIELAB": {"L*": 83, "a*": 0, "b*": 7, "C*": 7}, "sunlight_absorbed_by_an_opaque_piece_percent": 30, "daylight_through_a_10_nm_film_percent": 31, "width_of_hyperbolic_range_eV": 0.0, "absorption_of_a_small_sphere_in_water_um2_per_um3": {"400 to 700 nm": 22, "700 to 1350 nm": 4.3}, "mean_interband_ε2_from_800_to_2500_nm": 25}, "ground_state": {"method": "r²SCAN", "program": "dft", "energy_above_hull_meV_per_atom": 40, "magnetic_order": "none"}, "notes_on_the_results": {"notes": ["The free electrons' plasma energy is 6.49 eV (6.2 along a, 6.6 along b and 6.7 along c). The mean ε₁ first rises through zero at 6.70 eV, but with an ε₂ of 3.8 that is too damped to count as a plasmon. With such a loss a zero counts only if its width is under a fifth of its energy, and this one's width is more than that energy. The mean ε has no plasmon up to 24 eV.", "The mean ε₂ of the transitions between bands is already over 1 at 0.3 eV, the lowest energy that is looked at, so no onset is given.", "At 633 nm, depending on the polarisation, it reflects 67% along a, 68% along b and 64% along c, a contrast of 3 points by the unrounded values.", "The absorption of a small sphere of it in water has no strong, clear peak between 0.5 and 5 eV, but rises to 90 μm² per μm³ by 5 eV. The sphere's plasmon needs ε₁ near −3.5 and a small ε₂.", "From 6.12 eV to 7.00 eV, ε₁ is negative for one polarisation and positive for another, and that is the widest of several such stretches. But to count as hyperbolic it has to be larger in size than ε₂ in both, and no such range is 0.05 eV wide. Within that stretch it comes nearest at 6.52 eV, where ε is 0.25 + 4.0i along a, −0.13 + 3.9i along b and −0.23 + 3.7i along c."]}, "run_times": {"this_property": ["r²SCAN single point with independent-particle optics (8 atoms, 512 k-points, 124 bands, k·p interpolation between the k-points): 1.9 min on 4 vCPUs (AMD EPYC)."]}}